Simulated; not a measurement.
{"formula": "La4SnAsSe2", "space_group": "P2/m", "property": "electric field gradients and quadrupole couplings", "method": {"name": "r²SCAN+rVV10", "program": "dft", "known_error": "In our tests on 74 crystals, 83 quadrupole couplings of various elements lay typically 10% from the measured ones, and within 25% four times in five, though small ones can be far off."}, "notes": ["The gradients are for atoms at rest. Vzz is the tensor's principal value of largest size. A coupling is the size of eQVzz/h, for the isotope's tabulated quadrupole moment Q (Stone, IAEA, INDC(NDS)-0833, 2021). A site's number counts its element's sites in the structure's order.", "Spin–orbit coupling is left out, which can move the gradients at and beside Sn. In our tests it moved some heavy elements' by next to nothing, and Bi's in Bi₂Se₃ by over half."], "caution": "Some of these results are doubtful; see the notes after them.", "values": {"sites": {"La1": {"Vzz_1e21_V_per_m2": -2.62, "asymmetry": 0.32, "isotope": "139La", "quadrupole_coupling_size_MHz": 13.1, "highest_NQR_line_MHz": 2.77}, "La2": {"Vzz_1e21_V_per_m2": 2.57, "asymmetry": 0.59, "isotope": "139La", "quadrupole_coupling_size_MHz": 12.8, "highest_NQR_line_MHz": 2.65}, "Sn": {"Vzz_1e21_V_per_m2": -0.91, "asymmetry": 0.76}, "As": {"Vzz_1e21_V_per_m2": 1.76, "asymmetry": 0.47, "Vzz_axis": "at 56° to its shortest bond (to La)", "isotope": "75As", "quadrupole_coupling_size_MHz": 13.2, "highest_NQR_line_MHz": 6.85}, "Se1": {"Vzz_1e21_V_per_m2": -2.95, "asymmetry": 0.37}, "Se2": {"Vzz_1e21_V_per_m2": -2.44, "asymmetry": 0.12}}}, "structure": {"cell": {"a": 7.615, "b": 4.429, "c": 7.669, "beta": 109.61}, "sites": [["La", "2m", 0.2448, 0, 0.7427], ["La", "2n", 0.251, 0.5, 0.2561], ["Sn", "1a", 0, 0, 0], ["As", "1f", 0, 0.5, 0.5], ["Se", "1e", 0.5, 0.5, 0], ["Se", "1g", 0.5, 0, 0.5]], "relaxed_in": "r²SCAN+rVV10", "starting_structure": "a calculated one from the Alexandria database"}, "ground_state": {"method": "r²SCAN+rVV10", "program": "dft", "energy_above_hull_meV_per_atom": 25, "magnetic_order": "none"}, "notes_on_the_results": {"notes": ["By Löwdin's projections, As's p orbital along the axis of Vzz holds 1.32 electrons, and the two across it 1.32 each on average. These counts move charge from anions to cations, so they compare only between sites with like neighbours, and to about 0.03 electron. In our tests an imbalance of under 0.2 electron followed the gradient poorly.", "At La1, La2, Sn, Se1 and Se2, a coarser mesh of k-points may change the gradient by up to a quarter, or by 0.04 × 10²¹ V/m² where it is small."]}, "run_times": {"this_property": ["r²SCAN+rVV10 single point with electric field gradients, 2 runs (8 atoms): 25 s (768 k-points) and 48 s (1,764 k-points) on 16 vCPUs (AMD EPYC).", "r²SCAN+rVV10 single point (8 atoms, 384 k-points): 21 s on 16 vCPUs (AMD EPYC).", "Together these used 25 vCPU-minutes."]}}